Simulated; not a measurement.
{"formula": "ZrNi9In2", "space_group": "R-3m", "property": "relaxed structure and formation energy", "method": {"name": "r²SCAN", "program": "dft", "known_error": "On magnetic metals in our tests, it missed measured formation enthalpies by 0.08 eV per atom and volumes by 2% on average. Its competing phases and elements may have used any of our builds. Put on one zero, their energies agreed within 0.13 meV per atom in nine of ten, but about one magnetic run in fifty ended in another state."}, "notes": ["A learned potential took the relaxation's first steps, and DFT finished it. No distortion of lower symmetry was looked for, except any that an order of spins or orbitals brings, so the crystal may be unstable against one.", "The hull is built from a list of measured and predicted phases of these elements, in the same method. Most of those were relaxed by a learned potential and then loosely by DFT, which in a few left the potential's cell as it was.", "In our tests the cohesive energies of 22 transition metals missed by 0.4 eV per atom on average, and a compound carries its elements' errors in proportion.", "The states at the Fermi level are averaged over about 0.1 eV.", "A label such as Ni1 counts that element's sites, in the structure's order.", "The formation energy is relative to ω-Zr (lower in r²SCAN than its usual form), ferromagnetic fcc Ni and tetragonal In.", "Our list of phases has no other structure of this formula, so none was compared."], "caution": "Some of these results are doubtful; see the notes after them.", "values": {"formation_energy_eV_per_atom": -0.179, "energy_above_hull_meV_per_atom": 49, "cohesive_energy_eV_per_atom": 4.54, "band_gap_eV": 0.0, "states_at_fermi_level_per_eV_per_atom": 0.81, "unenhanced_sommerfeld_coefficient_mJ_per_K2_per_mol_of_atoms": 1.91, "density_g_per_cm3": 9.07, "volume_Å3_per_atom": 12.95, "magnetic_order": "ferromagnetic", "kind_of_order_is_decided_in_this_method": true, "net_moment_μB_per_formula_unit": 2.47, "dimensions_of_bonding": 3, "is_polar": false, "nearest_neighbours_Å": {"Ni–Ni": 2.37, "Ni–In": 2.74, "Zr–Ni": 2.77}, "neighbours": {"Zr": "18 Ni (6 at 2.77 and 12 at 3.08 Å) and 2 In at 3.26 Å", "Ni1": "6 Ni at 2.41 Å and 6 In at 2.84 Å [icosahedron]", "Ni2": "9 Ni (3 at 2.37, 3 at 2.39 and 3 at 2.77 Å) and 3 Zr at 2.77 Å", "Ni3": "7 Ni at 2.37 to 2.42 Å, 3 In (2 at 2.74 and 1 at 2.95 Å) and 2 Zr at 3.08 Å [icosahedron]", "In": "12 Ni (6 at 2.74, 3 at 2.84 and 3 at 2.95 Å), 3 In at 3.05 Å and 1 Zr at 3.26 Å"}, "lowest_mixture_of_other_formulas": [{"formula": "ZrNi4In", "space_group": "F-43m", "share_of_atoms": 0.5, "formation_energy_eV_per_atom": -0.382, "structure_is_from": "the Materials Project"}, {"formula": "Ni", "share_of_atoms": 0.333}, {"formula": "NiIn", "space_group": "P6/mmm", "share_of_atoms": 0.167, "formation_energy_eV_per_atom": -0.222, "structure_is_from": "the Materials Project"}], "energy_above_that_mixture_meV_per_atom": 49}, "structure": {"cell": {"a": 4.794, "c": 23.424}, "sites": [["Zr", "3a", 0, 0, 0], ["Ni", "3b", 0, 0, 0.5], ["Ni", "6c", 0, 0, 0.334], ["Ni", "18h", 0.1653, 0.8347, 0.2506], ["In", "6c", 0, 0, 0.1393]], "relaxed_in": "r²SCAN", "before_relaxation": {"source": "a calculated one from the Alexandria database", "space_group": "R-3m", "cell": {"a": 4.839, "c": 23.765}, "sites": [["Zr", "3a", 0, 0, 0], ["Ni", "3b", 0, 0, 0.5], ["Ni", "6c", 0, 0, 0.3339], ["Ni", "18h", 0.1654, 0.8346, 0.2504], ["In", "6c", 0, 0, 0.1388]]}}, "notes_on_the_results": {"notes": ["DFT often gives a metal weak moments that the real one lacks, so this one's may not be real."]}, "run_times": {"relaxation_and_ground_state": ["The learned potential PET-OMat, first guess at the structure, which DFT may not use (12 atoms): 9 s on 4 vCPUs (Intel Xeon).", "r²SCAN single point, 9 runs (12 atoms): from 9 s (256 k-points, light settings) to 42 s (256 k-points, spin-polarised, light settings) on 4 vCPUs (AMD EPYC), summing to 3.1 min.", "r²SCAN single point (12 atoms, 784 k-points, spin-polarised): 17 s on 16 vCPUs (AMD EPYC).", "r²SCAN relaxation, 3 runs (12 atoms): from 12 s (256 k-points, 5 steps) to 22 s (784 k-points, spin-polarised, 4 steps) on 16 vCPUs (AMD EPYC), summing to 52 s.", "r²SCAN single point with band energies (12 atoms, 784 k-points, bands at 154 k-points, spin-polarised): 33 s on 16 vCPUs (AMD EPYC).", "Together these used 40 vCPU-minutes."]}}